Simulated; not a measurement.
{"formula": "ScMgZr6", "space_group": "Amm2", "property": "plasma frequency and Fermi velocity", "method": {"name": "r²SCAN", "program": "The DFT code and BoltzTraP2 26.3.1", "known_error": "In our tests on 28 metals, its plasma frequencies missed the measured ones by 13% in the median and were mostly too high, most of all in the magnets Fe and FeSn, at 1.7 and 2.6 times the measured."}, "notes": ["BoltzTraP2 interpolated the bands from 3341 irreducible k-points. The sums over the Fermi surface are at 300 K, without spin–orbit coupling. The plasma frequency is Drude's, unscreened. All electrons are taken to have one mean free path λ, which isn't calculated. Correlations that make electrons heavier are left out."], "structure": {"cell": {"a": 5.097, "b": 6.517, "c": 11.235}, "sites": [["Sc", "2a", 0, 0, 0], ["Mg", "2b", 0.5, 0, 0.1661], ["Zr", "2a", 0, 0, 0.4994], ["Zr", "2b", 0.5, 0, 0.6627], ["Zr", "4d", 0, 0.2471, 0.7485], ["Zr", "4e", 0.5, 0.2419, 0.4173]], "relaxed_in": "r²SCAN", "starting_structure": "a calculated one from the Alexandria database"}, "values": {"plasma_frequency_eV": 2.16, "rms_fermi_velocity_1e5_m_per_s": 2.15, "resistivity_times_mean_free_path_1e-16_ohm_m2": 24.8, "lowest_plasma_frequency_eV": 1.87, "highest_plasma_frequency_eV": 2.46, "resistivity_times_mean_free_path_along_best_axis_1e-16_ohm_m2": 19.6, "resistivity_times_mean_free_path_along_worst_axis_1e-16_ohm_m2": 30.4}, "ground_state": {"method": "r²SCAN", "program": "dft", "energy_above_hull_meV_per_atom": 72, "magnetic_order": "none"}, "notes_on_the_results": {"notes": ["The plasma frequency is 2.46 eV along b, 2.10 along c and 1.87 along a, with a root mean square of 2.16. On their own k-mesh, these sums have 0.90 states per eV and atom at the Fermi level.", "The resistivity times λ is 19.6 × 10⁻¹⁶ Ω m² along b, 27.2 along c and 30.4 along a, with a harmonic mean of 24.8."]}, "run_times": {"this_property": ["r²SCAN single point with band energies (8 atoms, 252 k-points, bands at 80 k-points): 28 s on 4 vCPUs (AMD EPYC).", "r²SCAN single point with band energies, 9 runs (8 atoms, 252 k-points): from 12 s (bands at 186 k-points) to 43 s (bands at 1,671 k-points) on 16 vCPUs (AMD EPYC), summing to 4.1 min.", "BoltzTraP2, band interpolation and Boltzmann transport, 4 runs (8 atoms): from 3 s (9 bands, 80 irreducible k-points) to 10 s (10 bands, 1,304 irreducible k-points) on 4 vCPUs (AMD EPYC), summing to 21 s.", "BoltzTraP2, band interpolation and Boltzmann transport (8 atoms, 10 bands, 3,341 irreducible k-points): 82 s on 32 vCPUs (AMD EPYC).", "Together these used 1.9 vCPU-hours."]}}